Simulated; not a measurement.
{"formula": "Mg2Pd4Au3", "space_group": "C2/m", "property": "plasma frequency and Fermi velocity", "method": {"name": "r²SCAN", "program": "The DFT code and BoltzTraP2 26.3.1", "known_error": "In our tests on 28 metals, its plasma frequencies missed the measured ones by 13% in the median and were mostly too high, most of all in the magnets Fe and FeSn, at 1.7 and 2.6 times the measured."}, "notes": ["BoltzTraP2 interpolated the bands from 1231 irreducible k-points. The sums over the Fermi surface are at 300 K, without spin–orbit coupling. The plasma frequency is Drude's, unscreened. All electrons are taken to have one mean free path λ, which isn't calculated. Correlations that make electrons heavier are left out."], "values": {"plasma_frequency_eV": 5.24, "rms_fermi_velocity_1e5_m_per_s": 7.9, "resistivity_times_mean_free_path_1e-16_ohm_m2": 14.8, "lowest_plasma_frequency_eV": 4.49, "highest_plasma_frequency_eV": 6.26, "resistivity_times_mean_free_path_along_best_axis_1e-16_ohm_m2": 11.0, "resistivity_times_mean_free_path_along_worst_axis_1e-16_ohm_m2": 19.3}, "structure": {"cell": {"a": 8.882, "b": 4.04, "c": 8.448, "beta": 107.53}, "sites": [["Mg", "4i", 0.3322, 0, 0.7826], ["Pd", "4i", 0.0018, 0, 0.3323], ["Pd", "4i", 0.3339, 0, 0.111], ["Au", "2a", 0, 0, 0], ["Au", "4i", 0.3347, 0, 0.4431]], "relaxed_in": "r²SCAN", "starting_structure": "a calculated one from the Alexandria database"}, "ground_state": {"method": "r²SCAN", "program": "dft", "energy_above_hull_meV_per_atom": 32, "magnetic_order": "none"}, "notes_on_the_results": {"notes": ["The plasma frequency is 6.26 eV at 13° from [10−1], 4.80 at 16° from [101] and 4.49 along b, with a root mean square of 5.24. On their own k-mesh, these sums have 0.27 states per eV and atom at the Fermi level.", "The resistivity times λ is 11.0 × 10⁻¹⁶ Ω m² at 8° from [10−1], 16.9 at 11° from [101] and 19.3 along b, with a harmonic mean of 14.8."]}, "run_times": {"this_property": ["r²SCAN single point with band energies, 6 runs (9 atoms, 300 k-points): from 10 s (bands at 164 k-points) to 18 s (bands at 320 k-points) on 16 vCPUs (AMD EPYC), summing to 88 s.", "BoltzTraP2, band interpolation and Boltzmann transport, 3 runs (9 atoms): from 7 s (5 bands, 164 irreducible k-points) to 14 s (6 bands, 1,231 irreducible k-points) on 4 vCPUs (AMD EPYC), summing to 32 s.", "Together these used 26 vCPU-minutes."]}}